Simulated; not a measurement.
{"title": "A matched pair for the selective deposition of HfO₂: Hf(OtBu)₄, with no inhibitor, on Cu(111) and on AlN", "precursor": "Hf(OtBu)₄ [tetrakis(tert-butoxo)hafnium]", "series": ["Selective deposition: each precursor, with no inhibitor, on two surfaces. The first is bare Cu(111), and the second is AlN(0001), with NH₂ on three in four of the top Al atoms and NH₃ on the rest", "Selective deposition: Hf(OtBu)₄ [tetrakis(tert-butoxo)hafnium], with no inhibitor, on two surfaces. The first is bare Cu(111), and the second is each member in turn"], "method": "Plane-wave PAW DFT, on periodic slabs. Learned potentials quenched any glass and proposed the poses and paths, and r²SCAN+rVV10 refined the lowest, so it gives the structures, bond lengths and charges. The other functionals' energies are single points on those structures, with hybrids only where the slab has a gap. A lower pose or path may exist, and only a few sorts of first reaction were searched.", "known_errors": "Such calculations failed our test of whether they predict a measured selectivity. A kinetic rule, which we fixed beforehand, turned their energies into a call of growth on one surface, on the other, or with no selectivity. It was right for 22 of 50 published cases (44%), where always saying “no selectivity” is right for 25. Of the 25 selective cases it got 6 and had 3 backwards, and it called 9 of the other 25 selective. Where all the functionals agreed it was right for 19 of 38. On 24 further cases it got 11, as does that same guess. This tests the slabs, the energies and that rule together, and says nothing of any one energy's accuracy. The simpler comparisons of rates that are given here weren't tested themselves, and neither they nor the methods' agreement should be read as a forecast of whether or where a film grows. Each surface is one small, ideal patch, which is taken to stay as it is. A rate is that of the most reactive site that was found, however scarce, so a face with few such sites can seem as reactive as one with many. Steps, grain boundaries, dirt, later reactions, the precursor's decomposition in the gas and the growth of nuclei are left out, so a ratio of first steps' rates isn't a film's selectivity. This method's transition states missed our check against measurements: r²SCAN+rVV10 put 18 of 19, mostly of small molecules on silicon and metals, lower against the gas than experiments do, and was off by 0.38 eV on average (76% of their mean size, or 3.7 decades in a rate at 250 °C), and rev-vdW-DF2 by 0.30 eV (59%). A second check judged r²SCAN+rVV10's mean errors by pass marks that we fixed beforehand. Its measurements are mostly of small molecules, and its desorptions mostly of weakly bound ones, near 200 K. The 55 free-energy barriers to desorption from metals were 22% off, mostly too high, which passes, but is no better than guessing one value for all (rev-vdW-DF2 was 30% off, mostly too low, and misses). Without Au and Ag r²SCAN+rVV10's error is 32%, which would miss. The 31 on bare oxides and graphite were 18% off, which passes (rev-vdW-DF2 was 29% off, and misses). The 20 prefactors of desorption were 1.5 decades off, mostly too high, which only just passes, but is no better than guessing one value for all. The 16 free-energy barriers to a first reaction on metals were 26% off, mostly too low, which misses (rev-vdW-DF2 was 26% off, mostly too low, and misses). The 14 free-energy barriers to a layer's decomposition on metals were 51% off, mostly too high, which misses, and is no better than guessing one value for all (rev-vdW-DF2 was 50% off, and misses). The worst was four times too high, in a perfect layer that left its fragments no free site, and 3 more layers gave no value. The 10 chances that a precursor reacts at a collision were 4.2 decades off, too high in 8, which misses, and is no better than guessing one value for all (rev-vdW-DF2 was 4.0 decades off, too high in 8, and misses). About half of those references are our estimates from the dose that saturates a face, whereas the calculation is for its best site. The 12 chances that H₂ or CH₄ reacts at a collision with a metal were 1.6 decades off, too high in 12, which passes (rev-vdW-DF2 was 1.0 decades off, too high in 10, and passes). The 43 full layers' densities were 27% off, which misses. On metals the outcome was right for 42 of 43 molecules that react on heating, and 18 of 27 that leave whole, which misses. Another 5 of its slowest cases hadn't ended. No rate was checked for a precursor of Mo, Ru or Hf, on a native oxide, or for any precursor on a layer.", "definitions": "Energies are electronic ones, in eV, with no zero-point term. A binding energy, a top and a reaction energy count from the surface and the molecule apart, and are negative where they lie lower. A reaction's top is its highest saddle, or what stands in for one, and its products may lie higher still. Its barrier is that top above the whole molecule's bound state, as it's given. No barrier was searched between that state and the gas or a path's start, so the desorption barrier is taken as the binding's size. A reaction's values are those of the site where its path was followed, and its product may lie lower at another. A table of the fastest reaction's rates takes each method's own fastest at each temperature. A star marks what is bound to the surface, and ·H a molecule or ligand that has taken up a hydrogen.", "rates": {"about": "Rates are by transition-state theory, from each named method's energies on r²SCAN+rVV10's structures, with a value for each temperature. The spread is the range of the methods' logarithms. rev-vdW-DF2 and optB88-vdW are close kin, so their agreement shows little. Gases are ideal, with their translation, rigid rotation, symmetry number and spin. Calculated vibrations are r²SCAN+rVV10's harmonic ones, of the whole molecule and of the surface's light atoms that it engages. A small imaginary one counts as real, and any under 50 cm⁻¹ is raised to that. Every site is taken to cover 0.2 nm², to match the calculated one, to ignore its neighbours and to trap each molecule that strikes it while it's empty. Desorption follows from that by detailed balance. “At once” marks a constant over kT/h, about 10¹³ s⁻¹, where this theory fails and no spread is given. A reaction's rate is how fast an unreacted site is converted for good, if that were its only reaction. A product can fall back until its by-product leaves, or until a further step uses it up, which is assumed to take a second. Only the time that a site spends unreacted is counted, so a rate can exceed that step's. An H atom that splits off an arriving molecule on a metal is assumed not to return. The rate includes the wait for a molecule, so it can't exceed the collisions, and methods that all reach that limit may still differ on the barrier. Tunnelling, other conformers and a weakly bound molecule's free gliding are left out, so the spread isn't the whole error. These are single steps on an ideal face, and not rates of growth.", "celsius": [150, 250, 350], "pressures_Pa": {"precursor": 10}}, "surfaces": {"Cu(111)": {"is": "bare Cu(111)", "work_function_eV": {"r²SCAN+rVV10": 4.94}}, "AlN": {"is": "AlN(0001), with NH₂ on three in four of the top Al atoms and NH₃ on the rest", "note": "The slab is undoped, so the field of the crystal's spontaneous polarisation isn't screened by carriers. Its lowest empty level lies at its back, which narrows its gap and can take an adsorbate's electron.", "slab's_band_edges_from_the_vacuum_eV": {"r²SCAN+rVV10": {"highest_filled": -5.23, "lowest_empty": -2.34}, "HSE06-D3(BJ)": {"highest_filled": -5.87, "lowest_empty": -2.4}}}}, "precursor_on_the_clean_surfaces": {"Cu(111)": {"cell": "1.48 nm², 108 atoms before the gas, 3×3 k-points and 540 eV", "whole_molecule": {"held_by": "4 bonds between its Hf and the face's Cu and 2 bonds between its O and the face's Cu", "shortest_distances_Å": {"its Hf to the face's Cu": 2.94, "its O to the face's Cu": 2.05}, "its_most_stretched_bond": "Hf–O, by 10%", "bader_charge_of_the_bound_molecule_e": -0.1, "binding_energy_eV": {"r²SCAN+rVV10": -1.62, "rev-vdW-DF2": -0.87, "optB88-vdW": -1.29, "spread": "0.75 eV (46%)"}, "vibrations": "calculated", "desorption": {"log10_prefactor_per_second_at_250_C": 22.0, "log10_rate_constant_per_second": {"r²SCAN+rVV10": [2.8, 6.5, 8.9], "rev-vdW-DF2": [11.7, "at once", "at once"], "optB88-vdW": [6.7, 9.7, 11.6], "spread": [8.9, null, null]}}}, "fastest_reaction_by_r²SCAN+rVV10_at_250_C": {"equation": "Hf(OtBu)₄ → Hf(OtBu)₃* + OtBu*", "doubts": ["Some of these results are doubtful; see the notes after them."], "sort": "scission of its Hf–OtBu bond", "lengths_at_its_top_Å": {"Hf–O, parting": 3.09}, "bader_charge_of_the_gas's_atoms_at_its_end_e": -0.12, "barrier_eV": {"r²SCAN+rVV10": 0.59, "rev-vdW-DF2": 0.52, "optB88-vdW": 0.53, "spread": "0.07 eV (12%)"}, "top_eV": {"r²SCAN+rVV10": -1.03, "rev-vdW-DF2": -0.35, "optB88-vdW": -0.76, "spread": "0.68 eV (66%)"}, "reaction_energy_eV": {"r²SCAN+rVV10": -1.97, "rev-vdW-DF2": -1.26, "optB88-vdW": -1.66, "spread": "0.71 eV (36%)"}, "vibrations": "calculated", "log10_prefactor_per_second_at_250_C": 13.8, "notes_on_the_results": {"doubts": ["By r²SCAN+rVV10 at 250 °C its product mostly falls back, so its rate rests on the assumed further step, and would be higher if that is quicker, as when its parts move apart on the metal or one of them desorbs.", "On its path the molecule comes near its periodic image, so the values include that contact.", "Its reaction energy is that of a lower form of the product, to which no way was calculated."]}}, "log10_rate_of_the_fastest_reaction_per_site_per_second": {"r²SCAN+rVV10": [4.1, 3.0, 0.1], "rev-vdW-DF2": [-1.0, -3.8, -5.7], "optB88-vdW": [3.6, 0.0, -2.5], "spread": [5.1, 6.8, 5.8]}, "other_reactions": [{"equation": "Hf(OtBu)₄ → C₁₆H₃₅HfO₄* + H*, by C–H scission", "doubts": ["Some of these results are doubtful; see the notes after them."], "r²SCAN+rVV10": {"top_eV": -0.35, "reaction_energy_eV": -1.03}, "notes_on_the_results": {"doubts": ["Its reaction energy is that of a lower form of the product, to which no way was calculated."]}}]}, "AlN": {"cell": "1.00 nm², 144 atoms before the gas, 1×1 k-points and 540 eV", "doubts": ["Some of these results are doubtful; see the notes after them."], "whole_molecule": {"held_by": "no bond or hydrogen bond, going by distances", "shortest_distances_Å": {"its H to the face's H": 2.16}, "bader_charge_of_the_bound_molecule_e": -0.01, "binding_energy_eV": {"r²SCAN+rVV10": -1.13, "rev-vdW-DF2": -0.99, "optB88-vdW": -1.48, "HSE06-D3(BJ)": -1.16, "ωB97M-V": -1.26, "spread": "0.49 eV (43%)"}, "vibrations": "calculated", "desorption": {"log10_prefactor_per_second_at_250_C": 19.4, "log10_rate_constant_per_second": {"r²SCAN+rVV10": [6.9, 9.3, 10.9], "rev-vdW-DF2": [8.6, 10.7, 12.0], "optB88-vdW": [2.7, 5.9, 8.1], "HSE06-D3(BJ)": [6.6, 9.1, 10.7], "ωB97M-V": [5.3, 8.0, 9.8], "spread": [5.9, 4.8, 3.9]}}}, "fastest_reaction_by_r²SCAN+rVV10_at_250_C": {"equation": "N–H* + Hf(OtBu)₄ → N–Hf(OtBu)₃* + tBuOH", "doubts": ["Some of these results are doubtful; see the notes after them."], "sort": "exchange of its OtBu with the face's N–H", "lengths_at_its_top_Å": {"N–H, parting": 1.37, "H–O, forming": 1.14, "Hf–N, forming": 2.28}, "barrier_eV": {"r²SCAN+rVV10": 1.1, "rev-vdW-DF2": 1.34, "optB88-vdW": 1.16, "HSE06-D3(BJ)": 1.19, "ωB97M-V": 1.02, "spread": "0.32 eV (29%)"}, "top_eV": {"r²SCAN+rVV10": -0.03, "rev-vdW-DF2": 0.34, "optB88-vdW": -0.32, "HSE06-D3(BJ)": 0.03, "ωB97M-V": -0.24, "spread": "0.66 eV"}, "reaction_energy_with_the_by_product_in_the_gas_eV": {"r²SCAN+rVV10": 0.32, "rev-vdW-DF2": 0.48, "optB88-vdW": 0.07, "HSE06-D3(BJ)": 0.21, "ωB97M-V": 0.17, "spread": "0.41 eV (128%)"}, "the_same_with_the_product_settled_to_a_lower_form_which_the_rates_do_not_use_eV": {"r²SCAN+rVV10": -1.24, "rev-vdW-DF2": -0.9, "optB88-vdW": -1.35, "HSE06-D3(BJ)": -1.36, "ωB97M-V": -1.53, "spread": "0.63 eV (51%)"}, "desorption_barrier_of_the_by_product_eV": {"r²SCAN+rVV10": 0.35, "rev-vdW-DF2": 0.14, "optB88-vdW": 0.41, "HSE06-D3(BJ)": 0.2, "ωB97M-V": 0.45, "spread": "0.31 eV (89%)"}, "vibrations": "calculated", "log10_prefactor_per_second_at_250_C": 8.1, "notes_on_the_results": {"doubts": ["On its path the molecule comes near its periodic image, so the values include that contact."]}}, "log10_rate_of_the_fastest_reaction_per_site_per_second": {"r²SCAN+rVV10": [-7.3, -7.2, -7.3], "rev-vdW-DF2": [-11.7, -10.8, -10.3], "optB88-vdW": [-5.1, -4.4, -4.9], "HSE06-D3(BJ)": [-7.9, -7.8, -7.8], "ωB97M-V": [-4.7, -5.2, -5.6], "spread": [7.0, 6.4, 5.4]}, "notes_on_the_results": {"doubts": ["The bound molecule comes within 2.6 Å of its periodic image, so its energy includes that contact."]}}}, "comparison": {"about": "These are calculated steps on ideal slabs, and no forecast of whether or where a film grows, even where the methods agree. A rule that we built on such steps called 22 of 50 published cases of selective deposition rightly (44%), where always saying “no selectivity” gets 25. What follows comes from the same states as the rates above. The precursor's uptake is how often an empty site gains it for at least a second. Where the bound molecule stays that long, every collision is assumed to count, less any that a calculated saddle before that state turns back. Otherwise it's the collisions times the chance of its likeliest reaction that leaves its central atom there. It has a range where a product can fall back or carry that atom off, or where the whole molecule, if it ignored its neighbours, would fill most sites but leaves within a second, as the further step that uses that state up takes a second or no time. Where r²SCAN+rVV10 has a by-product leave within that second, its calculated exit is the further step, and gives no range.", "log10_of_the_precursor's_uptake_on_Cu(111)_over_that_on_AlN": {"r²SCAN+rVV10": [11.4, 10.3, "7.3 to 11.0"], "rev-vdW-DF2": [10.8, "7.0 to 10.0", "4.6 to 8.9"], "optB88-vdW": ["-0.5 to 7.3", "4.5 to 7.5", "2.4 to 6.8"], "spread": [11.9, 5.8, 4.9]}, "at_250_C": "By r²SCAN+rVV10, on Cu(111) the precursor is taken up by reacting (Hf(OtBu)₄ → Hf(OtBu)₃* + OtBu*), at about 10^3 s⁻¹. On AlN the precursor is taken up by reacting (N–H* + Hf(OtBu)₄ → N–Hf(OtBu)₃* + tBuOH), at about 10^-7 s⁻¹. Its calculated uptake is at least tenfold faster on Cu(111) by all 3 methods."}, "run_times": {"about": "Measured hours of all the calculations that this pair draws on, most of which other records share. A card is a GPU.", "programs": ["dft", "dft", "PET-MAD-S 1.6.0", "dft-python", "simple-dftd3 1.7"], "r²SCAN+rVV10": {"core_hours": 2555.58}, "rev-vdW-DF2": {"core_hours": 97.54}, "optB88-vdW": {"core_hours": 129.29}, "HSE06-D3(BJ)": {"core_hours": 6.56, "card_hours": 0.01}, "ωB97M-V": {"core_hours": 18.71, "card_hours": 0.01}, "searches, and other runs": {"core_hours": 342.93, "card_hours": 0.07}}}